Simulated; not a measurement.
{"material": "Ru(0001) on GaPO₄(01−12) (berlinite structure)", "family": "metal films on oxides and halides", "design": {"metal": "Ru(0001)", "substrate": "GaPO4(01-12)"}, "interface": "Ru(0001) on GaPO₄(01−12) (berlinite structure)", "metal_structure": "hcp", "model": "A clean film on a clean face, at 0 K. It is strained to a common cell with at least six of its atoms to a layer, and never to a smaller one or a multiple of that, even where the two lattices match, so it usually meets the face at many different sites. The work of adhesion is the work to part them, or twice the metal's surface energy if that is less. The contact angle follows from it by the Young–Dupré equation.", "method": "r²SCAN+rVV10 with PAW at 450 eV, in the DFT code. The learned potential PET-MAD searched for the face's reconstruction and the film's placing, and DFT relaxed the lowest that it found, with the ceramic's lower half held and the film's outer layers rigid. There is no dipole correction. Each material's crystal and surface energy, and an insulator's band edges, were calculated once beforehand, and aren't among this design's timed runs.", "check_against_measurements": {"summary": "The work of adhesion was compared with published wetting, mostly read at second hand (Harding 1970, Ogino 1973, Li 1992, Gladkikh 2015, and others). Nearly all is of liquid drops, whose works were divided by 0.78, the median ratio of the liquids' measured tensions to the calculated surface energies. On 46 pairs, changes were 0.73 J/m² off, against 0.84 for predicting none, but changes of substrate alone were no better than predicting none, and Fe, Co and Ni on silica came out about 1 J/m² too low. So the least change is supported only for a change of metal. A single contact angle, fitted to all pairs, does better, at 0.60. Pairs that reacted in the laboratory were left out, though some are allowed here, such as Ti on MgO. The angle was not scored, and the height and the barrier are unchecked. Three pairs that were found later, on Y₂O₃ and BaTiO₃, were missed by 0.4 to 0.6 J/m², and leave those figures nearly as they are. Only 16 of the listed crystals were compared, so the rest are unchecked, as are films of Sb, Bi and compounds.", "properties": {"work of adhesion": {"bar": "missed, with an error in a change of 0.73 J/m² where at most 0.45 was allowed, and 73% of signs right where 80% were needed", "least_change_taken_as_resolved": "0.8 J/m²"}}, "failed": {"a work of adhesion's change between two substrates": "an error in a change of 0.68 J/m², against a bar of 0.45 and 0.60 for predicting no change"}}, "known_limit": "The work to part is the strained film's, while the metal's surface energy is the unstrained one. The contact angle, the cap on the work of adhesion and any interface energy therefore mix the two, and may be biased where the strain changes the film's area by over 5%, as it does in this cell. The size of that bias wasn't calculated.", "work_of_adhesion_J_per_m2": 1.31, "work_to_part_J_per_m2": 1.31, "work_to_part_before_sides_relax_J_per_m2": 2.16, "work_to_part_by_PET_MAD_J_per_m2": 0.85, "given_back_as_sides_relax_J_per_m2": {"film": 0.02, "ceramic": 0.83}, "contact_angle_degrees": 127, "metal_surface_energy_J_per_m2": 3.24, "ceramic_surface_energy_mean_of_both_faces_J_per_m2": 1.03, "first_layer_above_highest_ceramic_atom_angstrom": 2.04, "first_layer_to_nearest_ceramic_atom": {"Ru–O": {"least_angstrom": 2.06, "mean_angstrom": 2.8, "film_atoms": 10, "film_atoms_near_the_least": 3, "near_means_within_angstrom": 0.35}, "Ru–Ga": {"least_angstrom": 2.54, "mean_angstrom": 3.49, "film_atoms": 10, "film_atoms_near_the_least": 2, "near_means_within_angstrom": 0.35}, "Ru–P": {"least_angstrom": 3.29, "mean_angstrom": 3.64, "film_atoms": 10, "film_atoms_near_the_least": 6, "near_means_within_angstrom": 0.35}}, "in_the_top_angstrom_of_a_cell_of_the_bare_face": "5 O", "area_angstrom2": 67.1, "film_principal_strains": [0.0377, 0.0281], "angle_as_laid_between_film_shortest_in_plane_bond_and_face_shortest_repeat_degrees": 29.8, "k_mesh": [5, 2, 1], "electron_barrier_with_HSE06_edges_eV": 2.09, "ceramic_HSE06_gap_on_its_mesh_eV": 6.73, "barrier_range_over_the_middle_atoms_eV": 0.63, "barrier_definition": "The bulk's HSE06 conduction edge, lined up on the electrostatic potential at the slab's middle atoms, less the slab's r²SCAN+rVV10 Fermi level. The range is the span of those atoms' line-ups. That span is between single sites of a thin, relaxed slab, and isn't the mean's error. In 173 test designs the innermost atoms alone moved the mean by at most about 0.25 eV.", "bulk_HSE06_and_r2SCAN_edges_seconds_on_16_CPUs": 39, "crystals": ["GaPO₄ is indexed in P3121, with a = 4.845 Å, c = 11.027 Å, as DFT relaxed it. It started from the Crystallography Open Database's entry 1518035, which PET-MAD relaxed first."], "structure_relaxed_by_PET_MAD": {"cell_angstrom": [[4.845, 0.0, 0.0], [0.0, 13.857, 0.0], [0.0, 0.0, 28.149]], "elements": ["O", "O", "O", "O", "Ga", "P", "O", "O", "Ga", "P", "O", "O", "P", "Ga", "O", "O", "O", "O", "O", "O", "O", "O", "Ga", "P", "O", "O", "Ga", "P", "O", "O", "P", "Ga", "O", "O", "O", "O", "O", "O", "O", "O", "Ga", "P", "O", "O", "Ga", "P", "O", "O", "P", "Ga", "O", "O", "O", "O", "Ru", "Ru", "Ru", "Ru", "Ru", "Ru", "Ru", "Ru", "Ru", "Ru", "Ru", "Ru", "Ru", "Ru", "Ru", "Ru", "Ru", "Ru", "Ru", "Ru", "Ru", "Ru", "Ru", "Ru", "Ru", "Ru", "Ru", "Ru", "Ru", "Ru", "Ru", "Ru", "Ru", "Ru", "Ru", "Ru", "Ru", "Ru", "Ru", "Ru"], "positions_angstrom": [[3.423, 12.635, 5.5], [2.491, 5.379, 5.709], [3.351, 7.735, 6.13], [0.711, 1.066, 6.092], [3.597, 4.092, 6.609], [2.58, 11.627, 6.325], [2.189, 10.275, 5.687], [2.703, 2.506, 6.592], [4.74, 13.369, 6.599], [2.809, 6.449, 6.788], [3.576, 11.097, 7.419], [0.46, 3.511, 6.568], [1.225, 2.236, 6.932], [3.256, 9.304, 7.031], [1.346, 12.3, 6.93], [3.885, 5.675, 7.597], [1.622, 6.862, 7.692], [3.688, 13.845, 8.04], [1.105, 1.915, 8.437], [3.729, 8.66, 8.71], [0.649, 10.251, 9.437], [3.189, 3.619, 9.442], [1.326, 6.473, 9.5], [3.752, 13.405, 9.506], [3.016, 12.082, 9.761], [0.376, 4.962, 9.894], [2.193, 2.157, 9.899], [4.608, 9.086, 9.899], [0.376, 13.209, 9.904], [3.001, 6.079, 10.15], [3.761, 4.773, 10.289], [1.334, 11.705, 10.292], [3.154, 0.682, 10.362], [0.686, 7.945, 10.317], [3.727, 9.421, 11.129], [1.237, 2.5, 11.47], [3.713, 4.352, 11.803], [1.507, 11.077, 12.014], [3.054, 12.712, 13.137], [1.124, 6.144, 12.041], [3.729, 8.934, 12.884], [1.383, 1.941, 12.912], [0.527, 0.714, 13.173], [2.829, 7.373, 13.468], [0.332, 4.633, 12.849], [2.129, 11.515, 13.345], [2.842, 1.713, 13.254], [0.582, 8.364, 13.344], [1.34, 7.032, 13.283], [3.779, 0.306, 14.153], [0.867, 3.174, 13.797], [3.012, 10.289, 13.896], [0.975, 11.702, 14.313], [0.766, 5.978, 14.298], [0.786, 0.504, 16.368], [3.193, -0.849, 16.387], [0.782, 3.248, 16.328], [3.184, 1.884, 16.361], [0.753, 6.029, 16.394], [3.182, 4.631, 16.412], [0.767, 8.795, 16.37], [3.178, 7.421, 16.366], [0.81, 11.599, 16.352], [3.184, 10.173, 16.308], [1.576, 1.889, 18.391], [4.007, 0.497, 18.392], [1.564, 4.633, 18.396], [4.02, 3.258, 18.392], [1.584, 7.419, 18.395], [3.998, 6.041, 18.405], [1.593, 10.196, 18.367], [3.99, 8.813, 18.375], [1.57, -0.899, 18.402], [4.012, 11.549, 18.374], [0.768, 0.49, 20.521], [3.191, -0.896, 20.521], [0.768, 3.261, 20.521], [3.191, 1.876, 20.521], [0.768, 6.033, 20.521], [3.191, 4.647, 20.521], [0.768, 8.804, 20.521], [3.191, 7.418, 20.521], [0.768, 11.575, 20.521], [3.191, 10.19, 20.521], [1.576, 1.876, 22.649], [3.998, 0.49, 22.649], [1.576, 4.647, 22.649], [3.998, 3.261, 22.649], [1.576, 7.418, 22.649], [3.998, 6.033, 22.649], [1.576, 10.19, 22.649], [3.998, 8.804, 22.649], [1.576, -0.896, 22.649], [3.998, 11.575, 22.649]]}, "structure_relaxed_by_DFT": {"cell_angstrom": [[4.845, 0.0, 0.0], [0.0, 13.857, 0.0], [0.0, 0.0, 28.149]], "elements": ["O", "O", "O", "O", "Ga", "P", "O", "O", "Ga", "P", "O", "O", "P", "Ga", "O", "O", "O", "O", "O", "O", "O", "O", "Ga", "P", "O", "O", "Ga", "P", "O", "O", "P", "Ga", "O", "O", "O", "O", "O", "O", "O", "O", "Ga", "P", "O", "O", "Ga", "P", "O", "O", "P", "Ga", "O", "O", "O", "O", "Ru", "Ru", "Ru", "Ru", "Ru", "Ru", "Ru", "Ru", "Ru", "Ru", "Ru", "Ru", "Ru", "Ru", "Ru", "Ru", "Ru", "Ru", "Ru", "Ru", "Ru", "Ru", "Ru", "Ru", "Ru", "Ru", "Ru", "Ru", "Ru", "Ru", "Ru", "Ru", "Ru", "Ru", "Ru", "Ru", "Ru", "Ru", "Ru", "Ru"], "positions_angstrom": [[3.423, 12.635, 5.5], [2.491, 5.379, 5.709], [3.351, 7.735, 6.13], [0.711, 1.066, 6.092], [3.597, 4.092, 6.609], [2.58, 11.627, 6.325], [2.189, 10.275, 5.687], [2.703, 2.506, 6.592], [4.74, 13.369, 6.599], [2.809, 6.449, 6.788], [3.576, 11.097, 7.419], [0.46, 3.511, 6.568], [1.225, 2.236, 6.932], [3.256, 9.304, 7.031], [1.346, 12.3, 6.93], [3.885, 5.675, 7.597], [1.622, 6.862, 7.692], [3.688, 13.845, 8.04], [1.105, 1.915, 8.437], [3.729, 8.66, 8.71], [0.649, 10.251, 9.437], [3.189, 3.619, 9.442], [1.326, 6.473, 9.5], [3.752, 13.405, 9.506], [3.016, 12.082, 9.761], [0.376, 4.962, 9.894], [2.193, 2.157, 9.899], [4.608, 9.086, 9.899], [0.376, 13.209, 9.904], [3.004, 6.08, 10.128], [3.762, 4.773, 10.3], [1.331, 11.701, 10.311], [3.159, 0.688, 10.345], [0.702, 7.952, 10.29], [3.721, 9.405, 11.118], [1.207, 2.472, 11.432], [3.705, 4.362, 11.804], [1.464, 11.005, 11.989], [3.032, 12.688, 12.97], [1.115, 6.152, 12.013], [3.729, 8.945, 12.89], [1.365, 1.93, 12.887], [0.519, 0.7, 13.152], [2.829, 7.378, 13.435], [0.306, 4.656, 12.881], [2.115, 11.512, 13.293], [2.83, 1.71, 13.215], [0.588, 8.379, 13.315], [1.338, 7.043, 13.25], [3.732, 0.24, 14.078], [0.853, 3.166, 13.757], [3.007, 10.309, 13.868], [0.984, 11.744, 14.264], [0.757, 5.998, 14.263], [0.77, 0.514, 16.303], [3.224, -0.794, 16.338], [0.784, 3.259, 16.267], [3.21, 1.904, 16.295], [0.766, 6.044, 16.351], [3.192, 4.652, 16.326], [0.78, 8.816, 16.304], [3.184, 7.425, 16.308], [0.806, 11.628, 16.311], [3.188, 10.201, 16.259], [1.593, 1.899, 18.306], [4.018, 0.524, 18.312], [1.594, 4.65, 18.312], [4.019, 3.294, 18.31], [1.595, 7.452, 18.313], [3.993, 6.051, 18.318], [1.595, 10.209, 18.293], [4.015, 8.823, 18.291], [1.585, -0.876, 18.329], [4.012, 11.579, 18.307], [0.78, 0.51, 20.388], [3.202, -0.875, 20.388], [0.78, 3.282, 20.388], [3.202, 1.896, 20.388], [0.78, 6.053, 20.388], [3.202, 4.667, 20.388], [0.78, 8.824, 20.388], [3.202, 7.439, 20.388], [0.78, 11.596, 20.388], [3.202, 10.21, 20.388], [1.587, 1.896, 22.516], [4.01, 0.51, 22.516], [1.587, 4.667, 22.516], [4.01, 3.282, 22.516], [1.587, 7.439, 22.516], [4.01, 6.053, 22.516], [1.587, 10.21, 22.516], [4.01, 8.824, 22.516], [1.587, -0.875, 22.516], [4.01, 11.596, 22.516]]}, "run_times": ["search of a film's placings with PET-MAD (94 atoms): 109 s on 16 vCPUs (AMD EPYC).", "r²SCAN+rVV10 relaxation of a slab, 6 runs (40 to 94 atoms): 49 to 484 s each on 16 vCPUs (AMD EPYC, Intel Xeon).", "r²SCAN+rVV10 levels of a slab (94 atoms): 67 s on 16 vCPUs (AMD EPYC)."]}